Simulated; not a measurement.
{"formula": "NpHICl", "space_group": "R3m", "property": "magnetic ordering temperature, exchange couplings and magnons", "method": {"name": "r²SCAN+rVV10 fit to collinear orders' energies, with a classical Monte Carlo", "program": "The DFT code and UppASD 6.0.2", "known_error": "Our tests had too few crystals with such spins to give its error."}, "notes": ["These values belong to the calculated collinear order, which may well not be the real one, and another order would have others.", "The couplings are from the energies of collinear orders, with the relaxed crystal held. 14 runs were made, in cells of up to 16 atoms. The k-meshes have 24 to 64 points.", "The Curie–Weiss temperature is much rougher than an ordering temperature, and can have the wrong sign where couplings compete.", "With the same couplings, quantum spins S would have mean-field and Curie–Weiss temperatures (S + 1)/S times as large as these classical ones.", "The remaining notes are on the crystal's structure and ground state.", "A partly filled 5f shell has several states in r²SCAN, and a calculation can end in one that is up to 0.1 eV per atom above the lowest, with another gap and another ranking of the magnetic orders.", "The ground state's moments on neptunium are the spins alone, without the orbital moments that spin–orbit coupling brings. The real moments on neptunium, and their order, may be quite different, or they may vanish.", "r²SCAN puts the filled 5f levels of neptunium too high and the empty ones too low, so the real gap may be much wider than r²SCAN's, as it was by 1.5 to 2 eV in our tests of three dioxides.", "With spin–orbit coupling a gap in r²SCAN+rVV10 is usually too narrow, so it needn't be nearer the real one than the gap without.", "r²SCAN+rVV10 can choose the wrong magnetic order, or give one to a crystal that really has none."], "caution": "Some of these results are doubtful; see the notes after them.", "values": {"neel_temperature_K": null}, "structure": {"cell": {"a": 4.004, "c": 21.303}, "sites": [["Np", "3a", 0, 0, 0], ["H", "3a", 0, 0, 0.337], ["I", "3a", 0, 0, 0.7703], ["Cl", "3a", 0, 0, 0.5867]], "relaxed_in": "r²SCAN+rVV10", "starting_structure": "a calculated one from the Alexandria database"}, "ground_state": {"method": "r²SCAN+rVV10", "program": "dft", "energy_above_hull_meV_per_atom": 2, "magnetic_order": "antiferromagnetic"}, "notes_on_the_results": {"notes": ["Because of the f moments of Np, none of the figures below is given as a value.", "They are fitted to E = −Σ J e·e over pairs of unit vectors, so a positive J favours parallel spins. There are 4 couplings, out to 8.0 Å, which take in those of longer bonds. Of the couplings, 1 is too small to tell from none, and taken as none. The fit misses the energies by 0.04 meV per spin, where those energies span 2.9 meV per spin. So large a misfit could hide weak couplings that matter, so the results are rough. The spins are Np 4.0 μB, by the orders' net moments. Spin–orbit coupling is left out, and the functional describes the f moments of Np badly, so what follows may be far from the truth.", "The chief couplings in meV, each with the first atom's number of such neighbours and how their spins lie: Np–Np −0.62 (6 at 4.00 Å, 67% opposed), +0.02 (6 at 7.47 Å, 33% opposed), −0.07 (6 at 8.01 Å, 67% opposed).", "All of one atom's couplings add up to: Np +1.43 meV. In such a sum each counts as positive where it favours this order. In the model, parallel spins lie 2.7 meV per spin above this order, with the structure held.", "Cooled in UppASD, the model ends in a spiral or canted state, 0.32 meV per spin below this order. That gain is 31.0% of the cooled state's energy. In that state the Np–Np pairs at 4.00 Å that are parallel in this order have a mean cosine of −0.50, and the Np–Np pairs at 4.00 Å that are opposed in this order have a mean cosine of −0.50.", "In a classical Monte Carlo (UppASD) the cooled state orders at 2.9 K, against 8.0 K in mean field. That state isn't the collinear order that was calculated. In one direction its order has next to no stiffness, since its layers or chains are hardly coupled or since couplings cancel, and a lone layer or chain of such spins never quite orders. So the Monte Carlo's figure is only an estimate: the temperature at which the order spreads across the finite sample that was simulated, or across one of its layers. Whether and where the real crystal orders would depend on its anisotropy and on quantum fluctuations, which are left out. The Curie–Weiss temperature is −15 K for these classical spins."]}, "run_times": {"this_property": ["r²SCAN+rVV10 single point, 8 runs (spin-polarised): from 76 s (8 atoms, 64 k-points) to 5.5 min (16 atoms, 24 k-points) on 4 vCPUs (Intel Xeon), summing to 21 min.", "r²SCAN+rVV10 single point, 6 runs (16 atoms, spin-polarised): from 50 s to 1.9 min (both of those: 36 k-points) on 16 vCPUs, summing to 7.6 min.", "UppASD, classical Heisenberg Monte Carlo temperature scan with the model's ground state (4 spins and 36 couplings per cell, supercells of some thousands of spins): 51 s on 16 vCPUs (AMD EPYC).", "Together these used 3.7 vCPU-hours."]}}